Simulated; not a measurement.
{"formula": "Ge3N4", "space_group": "Fd-3m", "property": "relaxed structure and ground state", "method": {"name": "r²SCAN+D3", "program": "dft", "in_general": "The crystal is relaxed with density functional theory in a plane-wave PAW code, using r²SCAN+D3, with spin. That is r²SCAN, a meta-GGA functional, with the D3(BJ) correction for dispersion forces. DFT starts from a learned potential's guess (PET-MAD or PET-OMat) where that lies near the starting structure, and from the starting structure too where the guess goes far. A few collinear magnetic orders are tried wherever a moment survives, and the relaxation keeps the starting symmetry unless such an order lowers it. All this is at 0 K, for perfectly ordered crystals, without zero-point energy, spin–orbit coupling or a Hubbard U. D3 adds an attraction between pairs of atoms, whose strength goes by their elements and their numbers of neighbours. It is used with Becke–Johnson damping and without its three-body term. D4 has one, but its pair terms differ too, since they depend on charges and have other fitted numbers. In the binding between layers, chains or molecules, that difference outweighed the triples in about half of 38 crystals that we compared. For some elements the pairs' strength can change abruptly with the number of neighbours, which put steps of up to 75 meV per atom in the energies of their measured crystals as we scaled the cells. Such steps turned up with Cr, Mn, Fe, Co, Ni, Ge, Mo, Tc, Ru, Pd, In, Sn, W, Re, Tl and Pb, though seldom with some of them."}, "notes": ["The dispersion term of r²SCAN+D3 can change abruptly with an atom's number of neighbours. As we scaled measured crystals' cells, this put steps of up to 5 meV per atom in the energies of some with Ge. We didn't check this crystal or its elements' references for such a step. One could make its cell and energy wrong."], "structure": {"origin_choice": 2, "cell": {"a": 8.191}, "sites": [["Ge", "8a", 0.125, 0.125, 0.125], ["Ge", "16d", 0.5, 0.5, 0.5], ["N", "32e", 0.258, 0.258, 0.258]], "relaxed_in": "r²SCAN+D3", "starting_structure": "a calculated one from the Materials Project", "before_relaxation": {"space_group": "Fd-3m", "origin_choice": 2, "cell": {"a": 8.312}, "sites": [["Ge", "8a", 0.125, 0.125, 0.125], ["Ge", "16d", 0.5, 0.5, 0.5], ["N", "32e", 0.2582, 0.2582, 0.2582]]}}, "values": {"volume_Å3_per_atom": 9.81, "density_g_per_cm3": 6.62, "formation_energy_eV_per_atom": -0.13, "band_gap_eV": 2.72, "least_direct_gap_eV": 2.75, "magnetic_order": "none"}, "notes_on_the_results": {"notes": ["Relaxed Ge₃N₄: space group Fd-3m, 14 atoms in the primitive cell, 9.81 Å³ per atom, 6.62 g/cm³", "Neighbours: Ge1 has 4 N at 1.89 Å [GeN₄ tetrahedron]. Ge2 has 6 N at 1.98 Å [GeN₆ octahedron, angles 86 to 94°]. N has 4 Ge (1 at 1.89 and 3 at 1.98 Å). The shortest Ge–Ge distance is 2.90 Å.", "Formation energy: −0.130 eV per atom, from Ge (space group Fd-3m) and N₂ molecules.", "Magnetism: no moments survive from a start with parallel spins.", "Band gap (r²SCAN+D3): 2.72 eV, indirect, from a point near k = (0.55, 0.55, 0) to Γ. The least direct gap is 2.75 eV, at Γ. Here k is in the reciprocal axes of the conventional cell."]}, "run_times": {"this_calculation": ["r²SCAN+D3 single point, 2 runs (14 atoms): 6 s (7×7×7 k-mesh) and 14 s (4×4×4 k-mesh, spin-polarised) on 4 vCPUs (AMD EPYC).", "r²SCAN+D3 relaxation (14 atoms, 4×4×4 k-mesh, 4 steps): 25 s on 4 vCPUs (AMD EPYC).", "r²SCAN+D3 single point with band energies, 2 runs (14 atoms, 4×4×4 k-mesh): 4 s (bands at 9 k-points) and 11 s (bands at 33 k-points) on 4 vCPUs (AMD EPYC).", "s-dftd3, D3 dispersion energies at several volumes (14 atoms): 1 s on 4 vCPUs (AMD EPYC).", "Together these used 4.1 vCPU-minutes."]}}